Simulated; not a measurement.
{"formula": "La3Ni7Ag2", "space_group": "R-3m", "property": "orbital make-up of the electronic states", "method": {"name": "r²SCAN, with Löwdin's projections of the states", "program": "our DFT code", "known_error": "In our tests on 61 crystals, our DFT code and VASP agreed within 0.05 eV on a centre and 1 point on a share nine times in ten, but another choice of orbitals often changes a share by 10 to 60% of itself, and typically moves a centre by 0.1 eV, or by 0.3 for an early metal's d and 0.7 for a metal's p."}, "notes": ["Our DFT code projects the states on free atoms' orbitals, made orthogonal by Löwdin's method, and our own script averages over energy, so counts and shares are approximate.", "A shell's centre is the mean energy of the middle 80% of its filled states, over all its element's atoms, and its marks are the means around their 10% and 90% points. Its count includes its share of the bonds, so a formally empty shell has one too.", "Energies are from the Fermi level, and states are counted down to −12 eV, or −17 for La 5d. A shell may have gaps between its marks, so its centre is a mean and needn't be a level. Weight in a distant band can pull a mark far out, and the centre too.", "Densities of states are of both spins, and are converged to about 5%, except beside narrow peaks and in dips. Those at the Fermi level are averaged over about 0.1 eV, so beside a steep edge they take in its tail.", "The rest of the states lies in shells that aren't named, such as most elements' outer s, or in no orbital, as between the atoms. Most metals' empty p shells aren't projected on, so their neighbours' counts and shares take in part of that weight.", "The d shell of La is wide enough to take in part of the neighbours' states, so its weight in the filled states and at the Fermi level can be too high.", "The f shell of La is empty in the free atom, so its count is mixed in from other states, and its weight in the filled states and at the Fermi level depends much on the projection."], "structure": {"cell": {"a": 5.197, "c": 25.299}, "sites": [["La", "3a", 0, 0, 0], ["La", "6c", 0, 0, 0.1381], ["Ni", "3b", 0, 0, 0.5], ["Ni", "18h", 0.1657, 0.8343, 0.42], ["Ag", "6c", 0, 0, 0.3329]], "relaxed_in": "r²SCAN", "starting_structure": "a calculated one from the Alexandria database"}, "values": {"filled_shells": {"La 5d": {"electrons_per_atom": 2.5, "centre_eV": -2.68, "lower_mark_eV": -5.4, "upper_mark_eV": -0.7}, "La 4f": {"electrons_per_atom": 0.2, "centre_eV": -1.86, "lower_mark_eV": -4.1, "upper_mark_eV": -0.6}, "Ni 3d": {"electrons_per_atom": 8.9, "centre_eV": -1.7, "lower_mark_eV": -2.8, "upper_mark_eV": -0.7}, "Ag 4d": {"electrons_per_atom": 9.7, "centre_eV": -5.64, "lower_mark_eV": -6.2, "upper_mark_eV": -4.1}}, "states_at_the_fermi_level_per_eV_per_atom": 0.6, "mean_states_per_eV_per_atom_in_ranges_from_the_fermi_level": {"−1.5 to 0 eV": 1.73, "−0.3 to 0 eV": 0.7, "0 to 0.3 eV": 0.54, "0 to 1.5 eV": 0.71}, "shares_at_the_fermi_level_percent": {"Ni 3d": 45, "La 5d": 23, "La 4f": 3, "Ag 4d": 1, "the rest": 28}, "states_at_the_fermi_level_per_eV_per_atom_of_its_element": {"La 5d": 0.54, "La 4f": 0.065, "Ni 3d": 0.47, "Ag 4d": 0.051}}, "ground_state": {"method": "r²SCAN", "program": "our DFT code", "energy_above_hull_meV_per_atom": 80, "magnetic_order": "none"}, "notes_on_the_results": {"notes": ["Within 1.5 eV of the Fermi level the density of states, per eV and atom and averaged over about 0.1 eV, is highest (3.36) at −1.15 eV. It stays above half of that from −2.53 to −0.78 eV, which reaches beyond those 1.5 eV. Within 1.5 eV of the Fermi level it is lowest (0.49) at +0.20 eV."]}, "run_times": {"this_property": ["Our DFT code, r²SCAN single point with density of states (12 atoms, 8×8×8 k-mesh, 15×15×15 k-mesh for the density of states): 76 s on 16 vCPUs (Intel Xeon)."]}}